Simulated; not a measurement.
{"formula": "Ag2ZnInS4", "space_group": "I-4", "property": "optical response and colour of a metal", "method": {"name": "r²SCAN", "program": "dft", "known_error": "In our tests on 21 metals, its reflectance near 633 nm missed the measured one by 4 percentage points in the median, but by 19 to 28 in copper, TiN and AuAl₂, and in an earlier test by 38 in VN."}, "notes": ["The spectrum is that of independent particles, without local fields or spin–orbit coupling. The free electrons' damping isn't calculated, but taken as 0.1 eV. The transitions between bands are smeared by 0.1 eV, and their lifetimes, which would smooth peaks and dips, are left out.", "A reflectance is a flat surface's at normal incidence, and the colour is that of its mirror reflection in daylight. They and ε are means over polarisations. The film is free-standing and has that mean ε, and the sunlight is AM1.5G. The sphere is far smaller than the wavelength, and a value for a range is a mean over photon energy.", "r²SCAN puts the filled d bands of Ag too high, so any transitions from them begin too low, in a true metal by some tenths of an eV.", "The lowest plasmon is taken as the first energy at which ε₁ rises through zero with an ε₂ under 2, or under 5 if that zero is sharp. The strongest peak of energy loss can lie far higher."], "values": {"unscreened_plasma_energy_of_free_electrons_eV": 2.2, "polarisation_of_plasmon_and_onset": "none, as they are those of the mean ε", "lowest_plasmon_eV": 1.39, "interband_onset_eV": null, "width_of_clear_window_above_plasmon_eV": 0.0, "reflectance_percent": {"450 nm": 17, "550 nm": 12, "633 nm": 10, "650 nm": 9}, "permittivity_at_633_nm": {"ε1": 3.5, "ε2": 0.6}, "interband_ε2": {"0.5 eV": 12, "0.75 eV": 6.3, "1 eV": 4.9, "1.25 eV": 2.3, "1.5 eV": 1.1, "2 eV": 0.6, "3 eV": 0.91, "5 eV": 4.8}, "colour_CIELAB": {"L*": 41, "a*": 0, "b*": -11, "C*": 11}, "sunlight_absorbed_by_an_opaque_piece_percent": 76, "daylight_through_a_10_nm_film_percent": 90, "width_of_hyperbolic_range_eV": 0.0, "absorption_of_a_small_sphere_in_water_um2_per_um3": {"400 to 700 nm": 2.5, "700 to 1350 nm": 16}, "mean_interband_ε2_from_800_to_2500_nm": 4.7}, "structure": {"cell": {"a": 5.782, "c": 10.878}, "sites": [["Ag", "2a", 0, 0, 0], ["Ag", "2c", 0, 0.5, 0.25], ["Zn", "2b", 0, 0, 0.5], ["In", "2d", 0, 0.5, 0.75], ["S", "8g", 0.2336, 0.2386, 0.6193]], "relaxed_in": "r²SCAN", "starting_structure": "a calculated one from the Alexandria database"}, "ground_state": {"method": "r²SCAN", "program": "dft", "energy_above_hull_meV_per_atom": 73, "magnetic_order": "none"}, "notes_on_the_results": {"notes": ["With the transitions between bands, the lowest plasmon lies at 1.39 eV, where the mean ε₁ rises through zero and ε₂, with the free electrons' part, is 1.7. By axis, the lowest plasmons are: 1.38 eV across c and 1.40 eV along c.", "Up to 8 eV, the mean ε₂ of the transitions between bands has local peaks of 0.77 at 2.2 eV and 3.3 at 3.4 eV. It is already over 1 at 0.3 eV, the lowest energy that is looked at, so no onset is given. But it falls under 1 higher up. Counting only energies below 5 eV, it stays there longest from 1.52 eV, and that stretch ends at 3.02 eV. It is over 1 at the plasmon, so no clear window, in which it would stay under 1, opens there.", "Between 0.5 and 5 eV, a small sphere of it in water absorbs with its most prominent peak at 1.22 eV, where its cross-section for each volume is 34 μm² per μm³ and ε is −2.1 + 2.6i for the polarisation that absorbs most. The sphere's plasmon needs ε₁ near −3.5 and a small ε₂."]}, "run_times": {"this_property": ["r²SCAN single point with independent-particle optics (8 atoms, 432 k-points, 96 bands, k·p interpolation between the k-points): 2.2 min on 4 vCPUs (Intel Xeon)."]}}